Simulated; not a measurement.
{"formula": "Ca2GaMoO6", "space_group": "P2_1/c", "property": "surface energy and band edges", "of": {"face": "(0 0 1)", "termination": "half a plane of Ca2O2, with 2 O at 1.58 Å beneath it as cut"}, "method": {"name": "r²SCAN+U (U = 2.7 eV on Mo) on a slab, with HSE06 for the band edges that are marked so", "program": "dft", "known_error": "Magnets with a gap are untested, and on ten faces of other crystals ionisation energies were on average 0.8 eV too low in r²SCAN and 0.4 eV off in HSE06, and up to 1.7 and 1.1 too low. No slab in those tests had a U."}, "notes": ["The slab was started in the crystal's magnetic order, and no other was tried at the face.", "The band edges are the crystal's own, and leave out the face's states in the gap.", "The moments are sizes, for each element's outermost atoms, however deep those lie. Each is within a sphere whose radius is about 0.4 of its atom's shortest bond, so a change in that bond at the face changes the value by that alone.", "The cut leaves half of one plane on each side, and a face that ends in a whole plane can have very different values.", "The cut breaks 27.2 Ca–O (2.39 to 2.69 Å) and 6.8 Ga–O (1.96 Å) bonds per nm², for the two new faces together.", "The slab is bare and stoichiometric. A learned potential (PET-OMat) chose its cut and starting positions, from which r²SCAN+U relaxed it, with its middle held. A reconstruction may have been missed.", "The remaining notes are on the crystal's structure and ground state.", "The gap in r²SCAN+U may be too narrow, but a U on Mo or W can also open a gap in a crystal that is really a metal.", "r²SCAN+U can choose the wrong magnetic order, or give one to a crystal that really has none.", "A U can give moments to a compound with one d electron that really has none, as it does the metal SrVO₃, and VO₂, whose ions really pair."], "caution": "Some of these results are doubtful; see the notes after them.", "structure": {"cell": {"a": 5.38, "b": 5.474, "c": 9.424, "beta": 125.3}, "sites": [["Ca", "4e", 0.2562, 0.0472, 0.7467], ["Ga", "2a", 0, 0, 0], ["Mo", "2d", 0.5, 0, 0.5], ["O", "4e", 0.1617, 0.0236, 0.2466], ["O", "4e", 0.2493, 0.7101, 0.0469], ["O", "4e", 0.3453, 0.2156, 0.0412]], "relaxed_in": "r²SCAN+U (U = 2.7 eV on Mo)", "starting_structure": "a calculated one from the Alexandria database", "slab": {"atoms": 60, "thickness_A": 23.1, "surface_cell": {"a": 5.38, "b": 5.47, "gamma": 90.0}}}, "values": {"surface_energy_J_per_m2": 1.39, "ionisation_energy_eV": 2.98, "electron_affinity_eV": 1.74, "ionisation_energy_hse06_eV": 3.05, "electron_affinity_hse06_eV": 1.34, "gap_at_face_eV": 1.1, "filled_surface_states_above_valence_top_eV": 0.15, "tensile_surface_stress_averaged_over_directions_N_per_m": 0.0, "outer_atoms_move_out_from_slab_middle_A": {"Ca": -0.32, "O": -0.08}, "moment_within_spheres_of_topmost_atoms_μB": {"Mo": 0.47}, "their_moment_within_spheres_in_the_crystal_μB": {"Mo": 0.53}}, "ground_state": {"method": "r²SCAN+U", "program": "dft", "energy_above_hull_meV_per_atom": 26, "magnetic_order": "ferromagnetic"}, "notes_on_the_results": {"notes": ["In HSE06 the crystal and the slab may have their open shells in different states, so its band edges are less sure.", "In the slab's middle, the orbitals that have a U started from the crystal's own filling. Near its faces they went on from a thinner slab's, which had started from that too. The free atoms were slightly shaken. Some or all of the outer Mo ions ended in another filling than the crystal's. The outer ions' other fillings weren't searched, and one may lie lower.", "Another cut of this face gives 1.28 J/m², as the mean of its two sides."]}, "run_times": {"this_property": ["The learned potential PET-OMat, first guess at the structure, which DFT may not use (20 atoms): 11 s on 4 vCPUs (Intel Xeon).", "The learned potential PET-OMat, screening and relaxations of candidate slabs, 3 runs (at most 96 atoms): from 90 s (1 face) to 6.0 min (14 faces) on 16 vCPUs (AMD EPYC), summing to 9.6 min.", "r²SCAN+U relaxation in a fixed cell, 10 runs (spin-polarised): from 30 s (20 atoms, 60 k-points, 6 steps) to 6.6 min (60 atoms, 9 k-points, cell with vacuum, 14 steps) on 16 vCPUs, summing to 27 min.", "r²SCAN+U single point, 13 runs (spin-polarised): from 7 s (20 atoms, 4×4×4 k-mesh) to 3.1 min (60 atoms, 16 k-points, cell with vacuum) on 16 vCPUs, summing to 11 min.", "r²SCAN+U single point with band energies, 3 runs (60 atoms, spin-polarised, cell with vacuum): from 2.8 min (16 k-points, bands at 38 k-points) to 6.2 min (12 k-points, bands at 29 k-points) on 16 vCPUs, summing to 12 min.", "r²SCAN+U single point with band energies (20 atoms, 36 k-points, bands at 1 k-point, spin-polarised): 21 s on 4 vCPUs (Intel Xeon).", "HSE06 single point with band energies, 2 runs (20 atoms, 36 k-points, bands at 6 k-points, spin-polarised): 59 s to 2.3 min each on 16 vCPUs (AMD EPYC).", "PBEsol+U single point, 2 runs (20 atoms, 12 k-points, spin-polarised): 11 to 12 s each on 4 vCPUs (AMD EPYC).", "PBEsol+U search for the lowest filling of the orbitals (20 atoms, 12 k-points, spin-polarised, light settings): 2.1 min on 4 vCPUs (AMD EPYC).", "HSE06 single point, 2 runs (40 atoms, 9 k-points, spin-polarised, cell with vacuum): 23 to 45 min each on 16 vCPUs.", "Together these used 35 vCPU-hours.", "These runs were for 4 cuts of its faces together."]}}